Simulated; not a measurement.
{"property": "capture of carriers at a defect's level", "host": "bixbyite Sc₂O₃", "formula": "Sc2O3", "space_group": "Ia-3", "defect": "an interstitial H", "symbol": "H_i", "level": "(0/-1)", "series": ["Capture at the levels of H_i in bixbyite Sc₂O₃", "Capture at the (0/-1) level of H_i in bixbyite Sc₂O₃, alone and with a neighbouring defect", "Capture at the (0/-1) level of interstitials in bixbyite Sc₂O₃", "Capture at the (0/-1) level of interstitial H, in several hosts"], "method": "Every value is calculated by DFT, and not measured, in our plane-wave PAW DFT code. Each is under its method's name: the screened hybrid HSE06; DD-r²SCAN, which is r²SCAN with a share of 1/ε∞ = 0.235 of unscreened exact exchange; the middle-range hybrid HISS; or plain r²SCAN, whose gap is too narrow. The cell has 160 sites, on r²SCAN's lattice, with one mean-value k-point and smooth cutoffs centred on 510 eV (HSE06 and HISS) and 540 eV (DD-r²SCAN and r²SCAN). Each charge's start came from a search of many sites, shapes and spins in r²SCAN and HSE06, on an earlier build. HSE06 relaxed those starts. To find two states that a downhill path joins, one charge's structure is then given the other charge and relaxed. Each method relaxed both states at those spins, and followed each along the line through the minima, with closed shells kept unpolarised. Lower electronic states were searched for at both minima's structures, and not at the other points. The points take a looser SCF tolerance than the default, which moved a test's energy by under 0.2 meV. Where the carrier leaves its orbital on the defect, the difference of the two curves is extended as a straight line. Levels have Kumagai and Oba's correction (Phys. Rev. B 89, 195205), and count from that method's own band edges. The ions beyond the cell are added, as a second vibration that a point charge displaces, to the relaxation energies, Huang–Rhys factors, light, barriers and cross-sections. Cross-sections follow Alkauskas, Yan and Van de Walle (Phys. Rev. B 90, 075202), on each method's anharmonic curves. All take HSE06's electron–phonon coupling with the bands within 26 meV of the edge, uncorrected for the cell's charge, and a point charge's Sommerfeld factor at HSE06's harmonic mean mass. That analysis is by our own code. There is no spin–orbit coupling, dispersion term, vibrational entropy or narrowing of the gap by vibrations.", "lab_check": {"result": "This kind missed most of the marks that were set before it was compared with measurements. Only its levels passed. The figures are HSE06's, mostly for Si, Ge and GaN, and no gate oxide or silicon nitride was checked.", "levels": "Passed in HSE06 and DD-r²SCAN, and missed in the other two. 55 of 57 were found, and missed by 0.13 eV on average (10% of the gap), and by up to 0.67. DD-r²SCAN's missed by 0.13, HISS's by 0.18 and r²SCAN's by 0.28. Differences within a host missed by 0.14 eV, which is 90% of their mean size, though those over 0.2 eV had the right sign in 93% of pairs. The only three in oxides (Ga₂O₃ and ZnO) were all about 0.4 eV too shallow (34 to 71% of their depth). HSE06's gaps of GaN and AlN are 8% too narrow, and the other hybrids' 5 to 16% too wide. Oxides' gaps may be further off.", "relaxation_energies": "Missed. 20 were too large by 0.17 eV on average (53% of the measured mean), as an offset and not a factor, and the other hybrids' were larger still. In GaN about 0.07 eV of that comes from how the measured ones are defined. Changes within a host were good to 28%, and those over 0.1 eV had the right sign in 96% of pairs. Ten phonon energies were 37% too low, largely as they leave out the ions beyond the cell.", "light": "Missed. All 16 energies were too low, by 0.45 eV on average (17%; DD-r²SCAN's missed by 12% and HISS's by 11%) and by up to 1.3 in ZnO, though changes over 0.2 eV within a host all had the right sign. Ten widths in GaN were within 11% on average, but their order was unreliable.", "cross_sections": "Missed badly. 30 of 44 got a value. The 16 that release under three times their relaxation energy were off by a median factor of 10, and by up to 10⁵. The other 14 were off by a median factor of about 6,000, and by up to 10¹⁰ or more, nearly all too low, as were all 7 at attractive centres.", "barriers": "Missed. The cross-sections' own had a value for only 11, which missed by 0.02 eV on average, or as much as their size. Of the 16 classical barriers on the curves, 8 were under 0.1 eV, and the rest were 0.12 to 2.3 eV. So a high barrier or a small cross-section here doesn't show that the real capture is slow."}, "known_error": "A random sample, of 69 levels of 25 defects, was repeated in HSE06 in a cell about twice as large, at one k-point. In gaps over 2 eV the levels moved by 0.3% of the gap on average, the relaxation energies by 1.5% of their mean and the barriers by 5% of theirs. In narrower gaps those were 1.3%, 7% and 27%, the last mostly in a few cases. Cross-sections typically moved under twofold, but at worst by over 10⁵ (in Ge). By the later, fuller set of those repeats, about one in nine distances between the minima, and one in seven Huang–Rhys factors, moved by 10% or more. Searching 26 crossings in all coordinates changed their barriers by about 20% of their mean, and lowered 5 by over 0.1 eV. In a small cell, VASP's HSE06 repeated 172 sums of the two relaxation energies to 0.3% of their mean in the wider gaps, and to 0.5% in the narrower. In one more it ended in another electronic state, and was 55% higher. A barrier that rests on an extended curve is rough. Searching 61 defects again, with three times the random moves, found a lower state at 7 of their 183 stable charges (4%).", "definitions": "Q is the mass-weighted distance along the straight line from the higher charge's minimum (x = 0) to the lower's (x = 1). A charge's relaxation energy is its energy at the other's structure above its own minimum. Its phonon energy is from the cell's curvature along Q about that minimum, and its Huang–Rhys factor counts the phonons in its relaxation. A barrier on the curves is the least classical energy at which the two states meet, with the carrier at its band's edge. Tunnelling or a crossing off the line can make a real activation energy far lower, and a repulsive centre's field adds to it. Marcus's is (released − λ)²/4λ, for the mean relaxation energy λ, where the two are within twofold. A capture is inverted if it releases more than the final charge's relaxation energy. Light's energies are vertical ones, between the level and that band's edge. They're given where they lie in the gap and both charges keep the carrier on the defect, and don't show that it glows. A width is at half height, for a Gaussian. It takes one vibration along the line for all those in the cell, and so is narrower than they would give wherever soft and stiff ones both take part. A cross-section is for direct capture by many phonons alone, into one final structure, and is the coefficient over √(3kT/m), with the density-of-states mass. It leaves out capture through excited or hydrogen-like states, other vibrations, Auger capture and light, so a real one can be far larger. The carrier is taken to be in its band, though many oxides trap holes by themselves. A host's atom between the sites, with an empty site beside it, has sometimes just swung aside by about 1 Å, with its bonds whole. A small v is a vacancy.", "band_gap_eV": {"HSE06": 5.71, "DD-r²SCAN": 6.71, "HISS": 6.65, "r²SCAN": 4.44}, "level_above_valence_band_eV": {"HSE06": 2.19, "DD-r²SCAN": 2.75, "HISS": 2.77, "r²SCAN": 1.52}, "distance_between_the_minima_u½Å": {"HSE06": 2.4, "DD-r²SCAN": 2.44, "HISS": 2.46, "r²SCAN": 2.33}, "longest_move_of_an_atom_Å": {"HSE06": 0.15, "DD-r²SCAN": 0.16, "HISS": 0.16, "r²SCAN": 0.15}, "part_of_each_relaxation_energy_from_ions_beyond_the_cell_eV": 0.29, "states": [{"charge": 0, "net_spin_μB": 1, "structure_in_HSE06": "One H lies between the sites, with 6 O at 2.26 to 2.33 Å and 4 Sc at 2.27 to 2.33 Å.", "relaxation_energy_eV": {"HSE06": 1.45, "DD-r²SCAN": 1.57, "HISS": 1.68, "r²SCAN": 1.23}, "phonon_energy_meV": {"HSE06": 42, "DD-r²SCAN": 43, "HISS": 45, "r²SCAN": 40}, "Huang_Rhys_factor": {"HSE06": 31.0, "DD-r²SCAN": 33.0, "HISS": 35.0, "r²SCAN": 27.0}}, {"charge": -1, "net_spin_μB": 0, "structure_in_HSE06": "One H lies between the sites, with 4 Sc at 2.10 to 2.26 Å and 6 O at 2.34 to 2.43 Å.", "relaxation_energy_eV": {"HSE06": 1.62, "DD-r²SCAN": 1.72, "HISS": 1.81, "r²SCAN": 1.48}, "phonon_energy_meV": {"HSE06": 45, "DD-r²SCAN": 46, "HISS": 47, "r²SCAN": 44}, "Huang_Rhys_factor": {"HSE06": 33.0, "DD-r²SCAN": 34.0, "HISS": 36.0, "r²SCAN": 30.0}}], "electron_capture": {"reaction": "H_i(0) + e⁻ → H_i(-1)", "centre": "neutral", "energy_released_eV": {"HSE06": 3.52, "DD-r²SCAN": 3.96, "HISS": 3.88, "r²SCAN": 2.91}, "Marcus's_barrier_eV": {"HSE06": 0.64, "DD-r²SCAN": 0.81, "HISS": 0.66, "r²SCAN": 0.45}, "emitted_light_eV": {"HSE06": 1.89, "DD-r²SCAN": 2.23, "HISS": 2.07, "r²SCAN": 1.43}, "its_width_at_0_K_eV": {"HSE06": 0.68, "DD-r²SCAN": 0.7, "HISS": 0.72, "r²SCAN": 0.65}, "absorbed_light_that_frees_the_carrier_eV": {"HSE06": 4.97, "DD-r²SCAN": 5.52, "HISS": 5.56, "r²SCAN": 4.15}, "direct_multiphonon_cross_section_at_300_K_cm²": {"HSE06": 6.1e-23, "DD-r²SCAN": 1.2e-24, "HISS": 1.9e-23, "r²SCAN": 7.5e-21}, "its_range_among_the_hybrids_in_decades": 1.7, "in_HSE06": {"coupling_eV_per_u½Å": 0.0015, "coupling_taken_at": "H_i(-1)", "Sommerfeld_factor_at_300_K": 1.0, "coefficient_at_300_K_cm³_per_s": 7e-16, "cross_section_cm²": {"150 K": 9.3e-24, "450 K": 4.9e-22}, "its_activation_energy_near_300_K_eV": 0.11}}, "hole_capture": {"reaction": "H_i(-1) + h⁺ → H_i(0)", "centre": "attractive", "energy_released_eV": {"HSE06": 2.19, "DD-r²SCAN": 2.75, "HISS": 2.77, "r²SCAN": 1.52}, "barrier_rests_on_an_extended_curve_in": "HSE06, DD-r²SCAN, HISS and r²SCAN", "barrier_on_the_curves_eV": {"r²SCAN": 0.03}, "Marcus's_barrier_eV": {"HSE06": 0.07, "DD-r²SCAN": 0.19, "HISS": 0.15, "r²SCAN": 0.0}, "emitted_light_eV": {"HSE06": 0.74, "DD-r²SCAN": 1.19, "HISS": 1.09, "r²SCAN": 0.29}, "its_width_at_0_K_eV": {"DD-r²SCAN": 0.63, "HISS": 0.66}, "absorbed_light_that_frees_the_carrier_eV": {"HSE06": 3.81, "DD-r²SCAN": 4.48, "HISS": 4.58, "r²SCAN": 3.01}, "doubts_on_the_cross_section": "With the coupling at H_i(-1) instead, HSE06 gives 8.1e-17 cm². An attractive centre often captures much faster through its hydrogen-like states. A value over 6.2e-15 cm² passes what s-wave scattering allows at 300 K, so it only shows that the capture is very fast.", "direct_multiphonon_cross_section_at_300_K_cm²": {"HSE06": 1.5e-15, "DD-r²SCAN": 2.6e-17, "HISS": 1.1e-16, "r²SCAN": 1.4e-14}, "its_range_among_the_hybrids_in_decades": 1.8, "in_HSE06": {"coupling_eV_per_u½Å": 0.0072, "coupling_taken_at": "H_i(0)", "Sommerfeld_factor_at_300_K": 13.0, "coefficient_at_300_K_cm³_per_s": 6.6e-09, "cross_section_cm²": {"150 K": 1.8e-15, "450 K": 1.6e-15}, "its_activation_energy_near_300_K_eV": 0.0}}, "agreement_between_methods": {"the_level_lies": {"in the gap's lower half": "HSE06, DD-r²SCAN, HISS and r²SCAN"}, "the_lower_barrier_on_the_curves_is": {"the hole's": "HSE06, DD-r²SCAN, HISS and r²SCAN"}, "the_electron's_capture_is": {"inverted": "HSE06, DD-r²SCAN, HISS and r²SCAN"}, "the_hole's_capture_is": {"inverted": "HSE06, DD-r²SCAN, HISS and r²SCAN"}, "range_of_λ_among_the_hybrids_as_percent_of_its_mean": 12}, "atoms_in_HSE06": {"orbital_that_takes_the_carrier": "By Löwdin's projections at x = 0.5 and one k-point, which can make like atoms differ, it has 40% on H1 (mostly s), 6% on O1 (mostly p), 6% on O2 (mostly p) and 6% on O3 (mostly p), and 1% on the half of the atoms that is furthest from the defect.", "bonds_and_near_distances_that_change_most_Å_from_0_to_-1": ["Sc3–H1 2.272 → 2.099", "Sc2–H1 2.272 → 2.100", "Sc1–H1 2.272 → 2.100", "O7–Sc1 2.122 → 2.268", "Sc3–O9 2.123 → 2.268", "Sc2–O8 2.122 → 2.268"], "columns": "atom | place at x = 0, in Å from the defect's middle | move to x = 1, in Å | moments at x = 0 and 1, in μB | Bader charges likewise", "nearest_atoms": ["H1 | 0.00 0.00 0.00 | 0.04 0.04 0.04 | 0.40 0.00 | -0.11 -0.62", "O1 | -0.44 2.21 -0.06 | -0.05 0.10 0.01 | 0.07 0.00 | -1.41 -1.41", "O2 | -0.06 -0.44 2.21 | 0.01 -0.05 0.10 | 0.07 0.00 | -1.40 -1.41", "O3 | 2.21 -0.06 -0.44 | 0.10 0.01 -0.05 | 0.07 0.00 | -1.40 -1.41", "Sc1 | -1.35 1.10 1.46 | 0.10 -0.09 -0.07 | 0.04 0.00 | 2.14 2.13", "Sc2 | 1.10 1.46 -1.35 | -0.09 -0.07 0.10 | 0.04 0.00 | 2.14 2.13", "Sc3 | 1.46 -1.35 1.10 | -0.07 0.10 -0.09 | 0.04 0.00 | 2.14 2.13", "O4 | -2.32 0.04 -0.06 | -0.06 0.01 0.00 | 0.05 0.00 | -1.41 -1.42", "O5 | -0.06 -2.32 0.04 | 0.00 -0.06 0.01 | 0.05 0.00 | -1.41 -1.42", "O6 | 0.04 -0.06 -2.32 | 0.01 0.00 -0.06 | 0.05 0.00 | -1.41 -1.42", "Sc4 | -1.35 -1.35 -1.35 | 0.09 0.09 0.09 | 0.04 0.00 | 2.15 2.14", "O7 | -2.65 2.62 2.17 | 0.01 0.00 -0.01 | 0.00 0.00 | -1.43 -1.43", "O8 | 2.62 2.17 -2.65 | 0.00 -0.01 0.01 | 0.00 0.00 | -1.43 -1.43", "O9 | 2.17 -2.65 2.62 | -0.01 0.00 0.00 | 0.00 0.00 | -1.43 -1.43"]}, "curves_in_HSE06": {"columns": "x | Q in u½Å | the cell's energy in eV above its own minimum, of H_i(0) | of H_i(-1). Brackets mark a point that the curve leaves out, as one charge's electrons are changing their state there or before it, and a dash one that wasn't obtained.", "points": ["-1.41 | -3.38 | 2.608 | (6.859)", "-1.04 | -2.50 | 1.406 | 5.178", "-0.69 | -1.66 | 0.606 | 3.654", "-0.34 | -0.81 | 0.145 | 2.351", "0.00 | 0.00 | 0.000 | 1.337", "0.25 | 0.60 | 0.076 | 0.763", "0.50 | 1.20 | 0.301 | 0.344", "0.75 | 1.80 | 0.668 | 0.087", "1.00 | 2.40 | 1.164 | 0.000", "1.32 | 3.16 | (1.935) | 0.146", "1.64 | 3.94 | (2.628) | 0.608", "1.97 | 4.72 | – | 1.408", "2.30 | 5.52 | – | 2.610"]}, "host_crystal": {"primitive_cell_Å": ["4.9169 4.9169 4.9169", "4.9169 -4.9169 -4.9169", "-4.9169 4.9169 -4.9169"], "supercell_matrix": [[1, 2, 1], [-2, -1, -1], [-1, 0, 1]], "nearest_image_Å": 13.9, "means_over_directions_in_r²SCAN": {"optical_permittivity": 4.26, "static_permittivity": 15.6, "mean_longitudinal_optical_phonon_meV": 87}, "masses_of_one_band_and_valley_in_HSE06": {"electron": {"density_of_states": 1.1, "harmonic_mean": 1.1}, "hole": {"density_of_states": 6.8, "harmonic_mean": 1.6}}}, "notes_on_the_results": {"notes_with_values_in_HSE06_unless_they_name_another_method": ["H_i(0) is never the lowest charge (a negative U), by at least 1.60 eV: +1 and -1 are equal at 3.79 eV from the valence band's edge."]}, "run_times": ["HSE06 relaxation and search for lower electronic states in our DFT code, 3 runs (161 atoms): 22 to 29 s each on one H100.", "HSE06 in our DFT code: both charges' relaxations, the points of both curves, and the searches for lower electronic states (161 atoms): 175 s on one H100.", "HSE06 relaxation of the perfect supercell, and band edges in the primitive cell, in our DFT code (160 atoms): 14 s on one H100.", "HSE06 electron–phonon couplings with the band edges in our DFT code (161 atoms): 151 s on one H100.", "DD-r²SCAN in our DFT code: both charges' relaxations, the points of both curves, and the searches for lower electronic states (161 atoms): 254 s on one H100.", "DD-r²SCAN relaxation of the perfect supercell, and band edges in the primitive cell, in our DFT code (160 atoms): 17 s on one H100.", "HISS in our DFT code: both charges' relaxations, the points of both curves, and the searches for lower electronic states (161 atoms): 214 s on one H100.", "HISS relaxation of the perfect supercell, and band edges in the primitive cell, in our DFT code (160 atoms): 27 s on one H100.", "r²SCAN in our DFT code: both charges' relaxations, the points of both curves, and the searches for lower electronic states (161 atoms): 864 s on 32 vCPUs (AMD EPYC 9755).", "r²SCAN relaxation of the perfect supercell, and band edges in the primitive cell, in our DFT code (160 atoms): 42 s on 32 vCPUs (AMD EPYC)."]}